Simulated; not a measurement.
{"formula": "BaNd2PtO5", "space_group": "P4/mbm", "property": "Pockels effect", "method": {"name": "the symmetry of the structure as r²SCAN relaxed it, within 0.03 Å", "program": "our DFT code", "known_error": "It is exact for that structure, but the relaxation can lose a weak distortion, and can't find one that the starting structure's symmetry forbids."}, "notes": ["The values leave out spin–orbit coupling.", "The remaining notes are on the crystal's structure and ground state.", "Nd is calculated as trivalent, with its 4f electrons held in the core, so their moment and levels are left out. Its PAW file is pslibrary's, regenerated with an added f projector that was set by agreement with VASP.", "The gap in r²SCAN is usually too narrow, but the 4f levels that are left out, above all Pr's and Tb's, can really lie inside a wide gap, and make the real one narrower still.", "With spin–orbit coupling a gap in r²SCAN is usually too narrow, so it needn't be nearer the real one than the gap without.", "The ground state's values with spin–orbit coupling are our DFT code's without it, plus the changes that VASP finds in r²SCAN, since our DFT code can't add it with our PAW files that hold 4f electrons in the core."], "caution": "The crystal's structure or ground state is in some doubt; see the notes after the results.", "structure": {"cell": {"a": 6.781, "c": 5.937}, "sites": [["Ba", "2a", 0, 0, 0], ["Nd", "4h", 0.1732, 0.6732, 0.5], ["Pt", "2d", 0, 0.5, 0], ["O", "2b", 0, 0, 0.5], ["O", "8k", 0.3603, 0.8603, 0.2525]], "relaxed_in": "r²SCAN", "starting_structure": "a measured one from the Crystallography Open Database"}, "values": {"largest_r_pm_per_V": 0.0, "largest_n3r_pm_per_V": 0.0, "largest_n3r_over_the_permittivity_along_the_field_pm_per_V": 0.0}, "ground_state": {"method": "r²SCAN", "program": "our DFT code", "energy_above_hull_meV_per_atom": 0, "magnetic_order_without_4f_moments": "none"}, "notes_on_the_results": {"notes": ["It is zero, since the crystal has an inversion centre.", "The remaining notes are on the crystal's structure and ground state.", "The crystal's relaxation began in space group P-4b2 with 18 atoms in the primitive cell, and ended within 0.03 Å of the higher symmetry of space group P4/mbm.", "The ground state's band edges weren't searched for again with spin–orbit coupling, so its gap with that may be too wide."]}}